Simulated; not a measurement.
{"formula": "GdNi2SiH", "space_group": "Cmcm", "property": "Mössbauer parameters", "of": {"nucleus": "155Gd"}, "method": {"name": "r²SCAN", "program": "dft", "known_error": "In our tests its isomer shifts missed 17 measured ones by 0.02 mm/s on average, of a range of 0.7."}, "notes": ["The parameters are for atoms at rest. Velocities are for the γ ray of 86.5 keV. The coupling is eQVzz, for the ground level's tabulated quadrupole moment Q of +1270 mb (Stone, IAEA, INDC(NDS)-0833, 2021).", "The isomer shift is against a source in SmPd₃, from the density at the nucleus by a straight line that is fitted to the measured shifts of 17 sites. Thirteen of those sites are in closely related silicides, and none is in an oxide. In our tests on three metals, Vzz was 0.4 to 1.6 times the measured one.", "Spin–orbit coupling is left out, which can move the gradients at and beside Gd. In our tests it moved some heavy elements' by next to nothing, and Bi's in Bi₂Se₃ by over half.", "The gradients are those of the magnetic state, whose order, uneven filling of the orbitals or slight distortion can give a site a gradient or an asymmetry that the structure's symmetry forbids.", "Where the asymmetry is near 1, the signs and Vzz's axis say little.", "The remaining notes are on the crystal's structure and ground state.", "r²SCAN can choose the wrong magnetic order in a metal."], "caution": "The crystal's structure or ground state is in some doubt; see the notes after the results.", "structure": {"cell": {"a": 3.753, "b": 10.21, "c": 6.615}, "sites": [["Gd", "4c", 0, 0.4376, 0.25], ["Ni", "8f", 0, 0.1678, 0.0581], ["Si", "4c", 0, 0.7201, 0.25], ["H", "4a", 0, 0, 0]], "relaxed_in": "r²SCAN", "starting_structure": "a guess, made by putting other elements into another crystal's structure, and relaxing or resizing it with learned potentials"}, "values": {"sites": {"Gd": {"isomer_shift_mm_per_s": 0.43, "quadrupole_coupling_mm_per_s": -5.35, "Vzz_1e21_V_per_m2": -12.1, "asymmetry": 0.97, "Vzz_axis": "along b (towards a neighbouring Si)"}}}, "ground_state": {"method": "r²SCAN", "program": "dft", "energy_above_hull_meV_per_atom": 0, "magnetic_order": "antiferromagnetic", "kind_of_order_is_decided_in_this_method": false}, "notes_on_the_results": {"notes": ["No hyperfine field is given, since in our tests at Eu and Gd its contact part was 3 to 8 times the whole measured field.", "The remaining notes are on the crystal's structure and ground state.", "The magnetic order is undecided, since the lowest states are too close to rank with confidence."]}, "run_times": {"this_property": ["r²SCAN single point with electric field gradients, 2 runs (20 atoms, spin-polarised): 76 s (352 k-points) and 2.4 min (770 k-points) on 16 vCPUs (Intel Xeon)."]}}